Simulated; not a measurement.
{"formula": "Ca2Cu3ZnAl4", "space_group": "P-4m2", "property": "optical response and colour of a metal", "method": {"name": "r²SCAN", "program": "dft", "known_error": "In our tests on 21 metals, its reflectance near 633 nm missed the measured one by 4 percentage points in the median, but by 19 to 28 in copper, TiN and AuAl₂, and in an earlier test by 38 in VN."}, "notes": ["The spectrum is that of independent particles, without local fields or spin–orbit coupling. The free electrons' damping isn't calculated, but taken as 0.1 eV. The transitions between bands are smeared by 0.1 eV, and their lifetimes, which would smooth peaks and dips, are left out.", "A reflectance is a flat surface's at normal incidence, and the colour is that of its mirror reflection in daylight. They and ε are means over polarisations. The film is free-standing and has that mean ε, and the sunlight is AM1.5G. The sphere is far smaller than the wavelength, and a value for a range is a mean over photon energy. The dip is the lowest clear local minimum from 390 to 750 nm, and its place is only rough.", "r²SCAN puts the filled d bands of Cu too high, so any transitions from them begin too low, in a true metal by some tenths of an eV.", "The lowest plasmon is taken as the first energy at which ε₁ rises through zero with an ε₂ under 2, or under 5 if that zero is sharp. The strongest peak of energy loss can lie far higher. Over 8 eV ε₁ often grazes zero, so the plasmon can be many eV wide, and another zero could have counted. Its energy hasn't been tested against measurement."], "structure": {"cell": {"a": 4.169, "c": 10.411}, "sites": [["Ca", "2g", 0, 0.5, 0.2503], ["Cu", "1a", 0, 0, 0], ["Cu", "2g", 0, 0.5, 0.6302], ["Zn", "1b", 0.5, 0.5, 0], ["Al", "1c", 0.5, 0.5, 0.5], ["Al", "1d", 0, 0, 0.5], ["Al", "2g", 0, 0.5, 0.866]], "relaxed_in": "r²SCAN", "starting_structure": "a calculated one from the Alexandria database"}, "values": {"unscreened_plasma_energy_of_free_electrons_eV": 6.03, "least_unscreened_plasma_energy_over_polarisations_eV": 5.13, "polarisation_of_plasmon_and_onset": "across c", "lowest_plasmon_eV": 13.17, "interband_onset_eV": null, "reflectance_percent": {"450 nm": 58, "550 nm": 61, "633 nm": 73, "650 nm": 73}, "permittivity_at_633_nm": {"ε1": -13, "ε2": 11}, "dip_in_reflectance": {"wavelength_nm": 530, "reflectance_percent": 59}, "interband_ε2": {"0.5 eV": 76, "0.75 eV": 39, "1 eV": 20, "1.25 eV": 18, "1.5 eV": 16, "2 eV": 10, "3 eV": 6.4, "5 eV": 5.0}, "plasmonic_quality_−ε1/ε2_at_633_nm": 1.2, "colour_CIELAB": {"L*": 84, "a*": 4, "b*": 7, "C*": 8}, "sunlight_absorbed_by_an_opaque_piece_percent": 28, "daylight_through_a_10_nm_film_percent": 37, "width_of_hyperbolic_range_eV": 0.0, "absorption_of_a_small_sphere_in_water_um2_per_um3": {"400 to 700 nm": 27, "700 to 1350 nm": 4.0}, "mean_interband_ε2_from_800_to_2500_nm": 29}, "ground_state": {"method": "r²SCAN", "program": "dft", "energy_above_hull_meV_per_atom": 67, "magnetic_order": "none"}, "notes_on_the_results": {"notes": ["The free electrons' plasma energy is 6.03 eV (6.4 across c and 5.1 along c). The plasmon is given for light polarised across c, where the crystal conducts best. With the transitions between bands, the lowest plasmon lies at 13.17 eV, where that polarisation's ε₁ rises through zero and ε₂, with the free electrons' part, is 0.47. By axis, the lowest plasmons are: none under 8 eV across c and 2.89 eV along c.", "Up to 8 eV, the mean ε₂ of the transitions between bands has a local peak of 9.7 at 3.6 eV. For light polarised across c, the ε₂ of the transitions between bands is already over 1 at 0.3 eV, the lowest energy that is looked at, so no onset is given. A clear window, in which it stays under 1 just above the plasmon, is looked for only where the plasmon lies under 5 eV.", "At 633 nm, depending on the polarisation, it reflects 70% across c and 79% along c, a contrast of 8 points by the unrounded values.", "Between 0.5 and 5 eV, a small sphere of it in water absorbs with its most prominent peak at 2.76 eV, where its cross-section for each volume is 44 μm² per μm³ and ε is −2.4 + 3.7i for the polarisation that absorbs most. By 5 eV that cross-section has risen further, to 105. The sphere's plasmon needs ε₁ near −3.5 and a small ε₂.", "From 2.89 eV to 3.66 eV, ε₁ is negative for one polarisation and positive for another. But to count as hyperbolic it has to be larger in size than ε₂ in both, and no such range is 0.05 eV wide. Within that stretch it comes nearest at 3.04 eV, where ε is −4.0 + 6.9i across c and 1.8 + 6.2i along c."]}, "run_times": {"this_property": ["r²SCAN single point with independent-particle optics (10 atoms, 384 k-points, 192-point k-mesh for the optics, 118 bands, k·p interpolation between the k-points): 93 s on 4 vCPUs (Intel Xeon)."]}}